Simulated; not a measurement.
{"formula": "Ag4P2S7", "space_group": "C2/c", "property": "effective masses", "method": {"name": "r²SCAN without spin–orbit coupling or phonons, as the bare bands' conductivity masses, averaged over each edge's carriers at 300 K", "program": "The DFT code and BoltzTraP2 26.3.1", "known_error": "In our tests against HSE06 with spin–orbit coupling, r²SCAN's mean masses were 8% off for the electrons of 12 semiconductors and 13% off for the holes of nine, which were mostly too light."}, "notes": ["A carrier's mass is the harmonic mean over directions.", "The distance to the next band is the least at one k-point, among the states within 0.1 eV of the edge.", "Coordinates of k are in the reciprocal axes of the conventional cell.", "The remaining notes are on the crystal's structure and ground state.", "r²SCAN puts Cu's and Ag's filled d levels too high, so such a compound's gap is typically 0.6 to 1.1 eV too narrow, and can close."], "caution": "Some of these results are doubtful; see the notes after them.", "structure": {"cell": {"a": 10.881, "b": 6.547, "c": 16.333, "beta": 106.73}, "sites": [["Ag", "8f", 0.0394, 0.2153, 0.0538], ["Ag", "8f", 0.2421, 0.2084, 0.662], ["P", "8f", 0.1088, 0.1779, 0.8567], ["S", "4e", 0, -0.0024, 0.25], ["S", "8f", 0.0047, 0.3654, 0.5993], ["S", "8f", 0.1731, 0.064, 0.4359], ["S", "8f", 0.2439, 0.1786, 0.1766]], "relaxed_in": "r²SCAN", "starting_structure": "a measured one from the Crystallography Open Database"}, "values": {"electron_mass_mₑ": 0.89, "electron_masses_by_direction_mₑ": {"at 7° from the normal to the ab plane": 0.64, "along b": 0.9, "at 7° from a": 1.4}, "electron_density_of_states_mass_mₑ": 1.4, "effective_density_of_conduction_states_at_300_K_per_cm3": 4.3e+19, "conduction_bottom_at": "near k = (0.86, 0, 0.06)", "distance_to_the_next_conduction_band_eV": 0.12, "hole_mass_mₑ": 1.7, "hole_masses_by_direction_mₑ": {"at 10° from a": 0.74, "along b": 3.1, "at 10° from the normal to the ab plane": 12}, "hole_density_of_states_mass_mₑ": 3.0, "effective_density_of_valence_states_at_300_K_per_cm3": 1.3e+20, "valence_top_at": "zone-boundary point k = (1, 0, 0)", "distance_to_the_next_valence_band_eV": 0.0}, "ground_state": {"method": "r²SCAN", "program": "dft", "energy_above_hull_meV_per_atom": 0, "magnetic_order": "none"}, "notes_on_the_results": {"notes": ["HSE06 puts the conduction bottom at Γ, so the electrons' masses may differ from these."]}, "run_times": {"this_property": ["r²SCAN single point with band energies, 6 runs (26 atoms, 15 k-points): from 11 s (bands at 30 k-points) to 66 s (bands at 320 k-points) on 16 vCPUs (AMD EPYC), summing to 4.8 min.", "r²SCAN single point with band energies (26 atoms, 15 k-points, bands at 1 k-point): 14 s on 4 vCPUs (AMD EPYC).", "BoltzTraP2, band interpolation and Boltzmann transport (26 atoms, 8 bands, 713 irreducible k-points): 21 s on 4 vCPUs (AMD EPYC).", "Together these used 79 vCPU-minutes."]}}